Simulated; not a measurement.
{"series": "The ions of TiCp₂₋ₙClₙ, in the gas", "what_changes": "the number of Cp ligands that Cl replaces, n", "about": "These values are gathered from the members' own records, and the series may have further members that aren't given here. A pair of members is compared in the methods that have both. The methods disagree on it if two put it in opposite orders, each by more than any stated margin, and it's otherwise too close to tell if one is within that margin. Signs are counted likewise. A percentage is null where the mean size is within the margin. Agreement between methods doesn't show that they're right.", "quantities": [{"quantity": "the vertical ionisation energy, in eV", "methods_and_checks": ["Single points in PySCF, in a triple-zeta basis with diffuse functions (quadruple zeta for CCSD(T)), on ωB97X-D3(BJ) structures, with a shared spin–orbit shift and, unless the value is vertical, zero-point energy. A member may never have been made. The check that follows covers only the members that are marked as within it. On 24 measured vertical ionisation energies of transition metals' compounds (d⁰ and d¹⁰ halides and oxides, metallocenes and two carbonyls), ωB97M-V is off by a mean of 0.22 eV (2.3%), which passes the limit of 5% that was set beforehand, as do its trends."], "members": [{"member": "TiCp2", "ωB97M-V": 5.93, "PBE0-D3(BJ)": 5.88, "r²SCAN-D4": 5.9, "B2GP-PLYP-D3(BJ)": 5.78}, {"member": "TiCpCl", "ωB97M-V": 6.89, "PBE0-D3(BJ)": 6.84, "r²SCAN-D4": 6.81, "B2GP-PLYP-D3(BJ)": 6.8, "CCSD(T)": 6.89}], "agreement": {"margin": 0.05, "all methods": {"on_each_member's_sign": {"agree": 2, "disagree": 0}, "on_each_pair's_order": {"agree": 1, "disagree": 0}}, "PBE0-D3(BJ) against ωB97M-V": {"on_each_member's_sign": {"agree": 2, "disagree": 0}, "on_each_pair's_order": {"agree": 1, "disagree": 0}, "mean_difference": -0.05, "mean_absolute_difference_as_percent_of_the_mean_size": 0.8, "mean_absolute_difference_in_changes_between_members_as_percent_of_their_mean_size": 0.0}, "r²SCAN-D4 against ωB97M-V": {"on_each_member's_sign": {"agree": 2, "disagree": 0}, "on_each_pair's_order": {"agree": 1, "disagree": 0}, "mean_difference": -0.055, "mean_absolute_difference_as_percent_of_the_mean_size": 0.9, "mean_absolute_difference_in_changes_between_members_as_percent_of_their_mean_size": 5.2}, "B2GP-PLYP-D3(BJ) against ωB97M-V": {"on_each_member's_sign": {"agree": 2, "disagree": 0}, "on_each_pair's_order": {"agree": 1, "disagree": 0}, "mean_difference": -0.12, "mean_absolute_difference_as_percent_of_the_mean_size": 1.9, "mean_absolute_difference_in_changes_between_members_as_percent_of_their_mean_size": 6.2}}}, {"quantity": "the adiabatic ionisation energy, in eV", "methods_and_checks": ["Single points in PySCF, in a triple-zeta basis with diffuse functions (quadruple zeta for CCSD(T)), on ωB97X-D3(BJ) structures, with a shared spin–orbit shift and, unless the value is vertical, zero-point energy. A member may never have been made. Each ion has the lowest form that any start reached. Other isomers weren't searched for, and may lie lower. The check that follows covers only the members that are marked as within it. On 23 measured adiabatic ionisation energies of transition metals' compounds (small oxides, carbonyls, Cp compounds and three monofluorides), ωB97M-V is off by a mean of 0.22 eV (2.9%), which passes the limit of 5% that was set beforehand, as do its trends."], "members": [{"member": "TiCp2", "ωB97M-V": 5.84, "PBE0-D3(BJ)": 5.75, "r²SCAN-D4": 5.73, "B2GP-PLYP-D3(BJ)": 5.68}, {"member": "TiCpCl", "ωB97M-V": 6.8, "PBE0-D3(BJ)": 6.74, "r²SCAN-D4": 6.73, "B2GP-PLYP-D3(BJ)": 6.72, "CCSD(T)": 6.77}], "agreement": {"margin": 0.05, "all methods": {"on_each_member's_sign": {"agree": 2, "disagree": 0}, "on_each_pair's_order": {"agree": 1, "disagree": 0}}, "PBE0-D3(BJ) against ωB97M-V": {"on_each_member's_sign": {"agree": 2, "disagree": 0}, "on_each_pair's_order": {"agree": 1, "disagree": 0}, "mean_difference": -0.075, "mean_absolute_difference_as_percent_of_the_mean_size": 1.2, "mean_absolute_difference_in_changes_between_members_as_percent_of_their_mean_size": 3.1}, "r²SCAN-D4 against ωB97M-V": {"on_each_member's_sign": {"agree": 2, "disagree": 0}, "on_each_pair's_order": {"agree": 1, "disagree": 0}, "mean_difference": -0.09, "mean_absolute_difference_as_percent_of_the_mean_size": 1.4, "mean_absolute_difference_in_changes_between_members_as_percent_of_their_mean_size": 4.2}, "B2GP-PLYP-D3(BJ) against ωB97M-V": {"on_each_member's_sign": {"agree": 2, "disagree": 0}, "on_each_pair's_order": {"agree": 1, "disagree": 0}, "mean_difference": -0.12, "mean_absolute_difference_as_percent_of_the_mean_size": 1.9, "mean_absolute_difference_in_changes_between_members_as_percent_of_their_mean_size": 8.3}}}, {"quantity": "the peak of the total cross section for ionisation by electrons, in Å²", "methods_and_checks": ["The binary-encounter-Bethe (BEB) model, on PySCF's Hartree–Fock orbitals with its threshold moved to DFT's ionisation energy, or on G₀W₀'s levels from ωB97X-D3(BJ). Both have core potentials beyond Ne. On 1 measured peak cross section of a transition metal's compound, BEB on Hartree–Fock's levels is off by 0.30 Å² (2.0%), but that is too few to judge."], "members": [{"member": "TiCp2", "BEB on Hartree–Fock's levels": 25.7, "BEB on G₀W₀'s levels": 29.2}, {"member": "TiCpCl", "BEB on Hartree–Fock's levels": 17.3, "BEB on G₀W₀'s levels": 19.4}], "agreement": {"BEB on G₀W₀'s levels against BEB on Hartree–Fock's levels": {"on_each_member's_sign": {"agree": 2, "disagree": 0}, "on_each_pair's_order": {"agree": 1, "disagree": 0}, "mean_difference": 2.8, "mean_absolute_difference_as_percent_of_the_mean_size": 13.0, "mean_absolute_difference_in_changes_between_members_as_percent_of_their_mean_size": 16.7}}}, {"quantity": "the mean static electronic polarisability, in Å³", "methods_and_checks": ["ωB97M-V without its VV10 term, in PySCF, with all electrons in x2c-TZVPPall and diffuse functions. The polarisability is the electronic part alone, from the dipole in small static fields. The check that follows covers only the members that are marked as within it. On 16 measured polarisabilities (of hydrides, halides, three metallocenes and OsO4), ωB97M-V is off by a mean of 0.31 Å³ (3.6%), which passes the limit of 6% that was set beforehand, as do its trends."], "members": [{"member": "TiCp2", "ωB97M-V": 19.5}, {"member": "TiCpCl", "ωB97M-V": 14.6}]}]}